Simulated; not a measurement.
{"formula": "Cs2NaBiCl6", "space_group": "Fm-3m", "property": "an insulator's quasiparticle gap, as photoemission measures it", "method": {"name": "G₀W₀, starting from the crystal as relaxed in r²SCAN+rVV10", "program": "dft", "settings": {"start": "HSE06"}, "as_run": ["G₀W₀ from HSE06, by the DFT code, on the structure that r²SCAN+rVV10 relaxed in the DFT code, with the screening's full dependence on frequency and without spin–orbit coupling or phonons."], "by_quantity": ["band gap, least direct gap: G₀W₀ from HSE06"], "in_general": "One step of many-body perturbation theory corrects a starting functional's band edges for screened exchange and correlation. Excitons, phonons and spin–orbit coupling, which usually lower absorption edges, are left out. Started from r²SCAN it averaged 0.1 eV above 24 simple solids' measured gaps, and started from HSE06 0.3, scattering by 0.2. From r²SCAN, shallow filled d levels left gaps too narrow, by 1.4 eV in CuCl and 0.5 in ZnO, probably partly because our basis is incomplete. The DFT code calculates the quasiparticle levels. Our own scripts extrapolate them in plane waves and k-points, interpolate the corrections onto the crystal's denser bands, and for heavy atoms may estimate spin–orbit coupling from its effect in r²SCAN."}, "notes": ["G₀W₀ from HSE06, by the DFT code, on the structure that r²SCAN+rVV10 relaxed in the DFT code, with the screening's full dependence on frequency and without spin–orbit coupling or phonons."], "caution": "Some of these results are doubtful; see the notes after them.", "structure": {"cell": {"a": 10.767}, "sites": [["Cs", "8c", 0.25, 0.25, 0.25], ["Na", "4a", 0, 0, 0], ["Bi", "4b", 0.5, 0.5, 0.5], ["Cl", "24e", 0.2502, 0, 0]], "relaxed_in": "r²SCAN+rVV10", "starting_structure": "a measured one from the Crystallography Open Database"}, "values": {"band_gap_by_G₀W₀_from_HSE06_in_eV": 6.29, "least_direct_gap_by_G₀W₀_from_HSE06_in_eV": 6.51, "excess_of_the_least_direct_gap_over_the_band_gap_by_G₀W₀_from_HSE06_in_eV": 0.22}, "notes_on_the_results": {"notes": ["Band gap by G₀W₀: 6.29 eV, indirect, from W to L. The least direct gap is 6.51 eV, at L.", "In HSE06, G₀W₀'s two edge states lie 4.68 eV apart. With bare exact exchange in place of HSE06's exchange and correlation they would lie 10.6 eV apart, so screening takes back 4.3 eV. The quasiparticles' weights Z are 0.82 at the top and 0.85 at the bottom.", "Convergence: 16 k-points, with the screening and the empty bands cut off at 100 eV, give an unconverged 6.08 eV. Extrapolating the mesh, from 8 and 16 points, changes that by −0.02 eV. Extrapolating the basis, by runs with harder PAW files and cutoffs of up to 260 eV on a coarser mesh, from r²SCAN, and by a remainder that is fitted to higher cutoffs in small cells, changes it by +0.23 eV. An edge lies between the mesh's points, where the correction is interpolated. The numerical error is about ±0.10 eV, mostly from carrying the basis's effect from the coarser mesh to the edge states.", "Spin–orbit coupling narrows r²SCAN's gap by 0.99 eV."], "on_the_method": {"caveats": ["An edge lies between the mesh's points, where the correction is interpolated. The numerical error is about ±0.10 eV, mostly from carrying the basis's effect from the coarser mesh to the edge states."], "uncertainty_of_the_calculation": {"band gap": "0.1 eV"}}}, "run_times": {"this_calculation": ["G₀W₀@HSE06 quasiparticle energies with their ground state, 2 runs (10 atoms, 751 bands, 100 eV screening cutoff): 33 s (2×2×2 k-mesh) and 40 s (16 k-points) on 4 vCPUs (AMD EPYC).", "G₀W₀@r²SCAN quasiparticle energies with their ground state, 3 runs (10 atoms, 1 k-point): from 9 s (751 bands, 100 eV screening cutoff) to 28 s (1,548 bands, 165 eV screening cutoff) on 4 vCPUs (AMD EPYC), summing to 52 s.", "G₀W₀@r²SCAN quasiparticle energies with their ground state (10 atoms, 1 k-point, 3,016 bands, 260 eV screening cutoff): 31 s on 16 vCPUs (Intel Xeon).", "r²SCAN+rVV10 single point with band energies (10 atoms, 3×3×3 k-mesh, bands at 1 k-point): 4 s on 4 vCPUs (AMD EPYC).", "r²SCAN single point, 2 runs (10 atoms): 4 s (3×3×3 k-mesh) and 4 s (5×5×5 k-mesh) on 4 vCPUs (AMD EPYC).", "r²SCAN single point with band energies, 2 runs (10 atoms, 3×3×3 k-mesh): 6 s (bands at 22 k-points) and 10 s (bands at 13 k-points) on 4 vCPUs (AMD EPYC).", "r²SCAN+SOC single point with band energies (10 atoms, 3×3×3 k-mesh, with a search for the band edges over many further k-points): 10 s on 16 vCPUs (Intel Xeon).", "Together these used 21 vCPU-minutes."]}}